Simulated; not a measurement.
{"material": "amorphous Hf₅₉Zr₄₁ oxide", "family": "amorphous high-κ oxides", "design": {"base": "Zr", "second": "Hf", "second_percent": 59, "third": null, "third_percent": 0, "fourth": null, "fourth_percent": 0, "nitrogen": 0}, "nominal_atomic_percent": {"Hf": 19.67, "O": 66.67, "Zr": 13.67}, "method": "One cell of this glass, which learned potentials quenched from the melt and DFT then relaxed. One cell's values scatter about the glass's. Springs kept the hot anions from pairing. So fast a quench leaves more disorder than a real glass has, and the composition may really crystallise or unmix. VASP then calculated the cells in r²SCAN+rVV10 at one k-point, without spin. A cell counts as relaxed if no force is over 0.15 eV/Å. A learned potential proposes how the ions follow a strain or a field, and directions in which it slides are pinned. That can leave one cell's modulus a fifth too high. The moduli are Voigt's averages, an upper bound. Neighbours are counted within 1.32 times the cation's usual distance to its three nearest anions, and their means are over the cations. The mean bond length averages each kind of bond's median. The formation energy is from the elements' crystals and molecules, whose runs had their own cutoff and k-meshes, with no correction. The electrons' responses are plain r²SCAN's. The spectrum is of independent electrons on a finer mesh, with the empty bands raised by HSE06's shift. Tauc's line is fitted where α is 30,000 to 200,000 per cm, and no gap is given where it ends well below the cells' lowest transitions. The index is at 633 nm, from ε∞ in a finite field, with that spectrum's dispersion.", "check_against_measurements": {"summary": "Against measurements on dense films and bulk glasses of oxides and oxynitrides, this method's mean error, and its root-mean-square error in a change, were: density 1% low and 5% (45 cases); Young's modulus 18% low and 21% (29 cases); index 1% high and 3% (34 cases); dielectric constant κ 3% low and 37% (76 cases); Tauc gap 13% low and 23% (31 cases, and 1 with no value). Over amorphous materials of all sorts, they were 1% high and 2% for 50 bond lengths, and 1% high and 13% for 53 coordination numbers. No formation energy or thermal conductivity was compared.", "properties": {"density": {"bar": "met", "least_change_taken_as_resolved": "12%"}, "Young's modulus": {"bar": "missed, with an error in a change of 21% (23% among films), against a bar of 11% and 64% for predicting no change", "least_change_taken_as_resolved": "26%"}, "refractive index": {"bar": "missed, with an error in a change of 4.1% among films, against a bar of 3.5% and 19% for predicting no change", "least_change_taken_as_resolved": "7%"}, "dielectric constant κ": {"bar": "missed, with an error in a change of 37% (45% among films), against a bar of 15% and 90% for predicting no change", "least_change_taken_as_resolved": "57%"}, "Tauc gap": {"bar": "missed, with an error in a change of 23%, against a bar of 9% and 39% for predicting no change", "least_change_taken_as_resolved": "26%"}, "mean bond length": {"bar": "missed, with an error in a change of 2.7% among films, against a bar of 2% and 22% for predicting no change", "least_change_taken_as_resolved": "4%"}, "mean coordination number": {"bar": "missed, with an error in a change of 13% (15% among films), against a bar of 10% and 69% for predicting no change", "least_change_taken_as_resolved": "17%"}}}, "known_limit": "In the comparison with measurements, five of nine films with much La or Zr had a calculated κ of 1.6 to 1.8 times the measured one, though two of LaLuO₃ had a third too little. So a rise in κ that comes from adding either may not be real.", "atoms_in_the_cell": {"Hf": 20, "O": 68, "Zr": 14}, "density_g_per_cm3": 7.793, "youngs_modulus_gpa": 158.491, "mean_coordination": 6.559, "mean_bond_length_angstrom": 2.119, "formation_energy_ev_per_atom": -3.687, "bulk_modulus_gpa": 149.242, "shear_modulus_gpa": 59.898, "failures": [], "structure_from_the_learned_potential": {"cubic_cell_side_angstrom": 10.847, "positions_angstrom": {"Hf": [[1.094, 7.478, 4.631], [10.515, 3.733, 10.268], [6.043, 2.223, 6.897], [10.811, 7.312, 1.592], [8.425, 4.285, 7.597], [2.874, 4.391, 10.607], [3.181, 2.155, 2.592], [4.742, 7.722, 5.071], [7.207, 9.666, 6.116], [3.956, 0.996, 10.25], [7.687, 1.246, 0.813], [4.131, 6.553, 8.067], [8.814, 1.234, 8.586], [9.213, 9.854, 3.266], [4.203, 10.428, 7.476], [6.171, 4.076, 10.102], [1.091, 1.574, 8.301], [8.563, 6.767, 4.808], [6.783, 6.97, 2.088], [8.5, 6.312, 10.168]], "O": [[10.314, 6.343, 3.822], [0.513, 7.237, 6.549], [4.922, 1.348, 8.423], [8.249, 2.113, 6.703], [10.332, 7.361, 10.43], [4.207, 3.982, 3.519], [3.703, 6.09, 0.853], [6.745, 3.036, 0.94], [10.364, 0.563, 3.911], [4.018, 8.352, 6.855], [4.43, 4.846, 9.248], [9.285, 8.673, 5.272], [4.908, 1.242, 2.703], [7.521, 5.308, 3.518], [4.186, 9.767, 9.749], [5.271, 6.433, 3.392], [8.856, 6.412, 1.4], [5.483, 9.348, 4.182], [2.464, 0.986, 0.891], [0.128, 0.581, 6.702], [6.64, 5.612, 0.615], [1.813, 2.72, 4.066], [0.319, 8.715, 3.07], [10.555, 0.301, 9.218], [5.829, 8.431, 1.071], [8.961, 5.539, 6.237], [4.459, 3.12, 6.017], [7.968, 10.808, 4.62], [5.824, 0.344, 6.212], [6.155, 9.522, 7.931], [1.667, 2.626, 6.688], [2.631, 7.327, 9.215], [6.634, 4.245, 6.628], [3.639, 9.512, 1.646], [2.603, 0.42, 8.733], [2.346, 0.336, 3.339], [9.284, 1.952, 10.668], [8.693, 10.213, 7.427], [1.092, 5.275, 10.264], [10.381, 4.012, 1.564], [10.068, 2.896, 8.384], [1.641, 8.363, 0.708], [1.346, 6.133, 2.289], [1.171, 9.445, 5.339], [5.187, 7.476, 9.522], [2.322, 5.402, 7.599], [7.142, 2.688, 8.851], [6.799, 7.642, 5.697], [8.594, 4.319, 10.648], [7.987, 10.748, 9.975], [0.149, 8.682, 8.556], [1.886, 5.328, 4.606], [1.577, 2.837, 9.843], [10.183, 9.757, 1.148], [5.756, 0.332, 0.266], [3.088, 0.303, 6.058], [4.473, 5.814, 5.997], [8.003, 8.244, 9.912], [9.925, 3.515, 4.411], [4.344, 2.911, 10.826], [9.871, 5.429, 8.8], [8.473, 2.209, 2.509], [7.604, 10.5, 2.066], [3.016, 7.537, 3.977], [2.391, 3.896, 1.727], [8.069, 8.084, 3.133], [7.214, 5.425, 8.827], [6.76, 2.686, 4.604]], "Zr": [[8.678, 1.922, 4.558], [9.752, 9.427, 10.057], [10.577, 9.4, 6.732], [0.518, 4.282, 3.342], [6.286, 9.376, 9.885], [1.682, 10.119, 1.785], [1.45, 0.846, 5.127], [2.754, 4.159, 6.053], [3.654, 8.057, 0.066], [0.771, 6.669, 8.575], [5.833, 4.431, 4.747], [8.295, 4.143, 1.844], [3.323, 5.705, 2.814], [5.475, 10.247, 2.411]]}}, "structure_relaxed_by_dft": {"cubic_cell_side_angstrom": 10.814, "positions_angstrom": {"Hf": [[1.093, 7.46, 4.606], [10.472, 3.71, 10.256], [6.009, 2.212, 6.892], [10.762, 7.282, 1.585], [8.411, 4.251, 7.571], [2.857, 4.393, 10.564], [3.196, 2.174, 2.585], [4.725, 7.694, 5.053], [7.176, 9.622, 6.084], [3.942, 1.001, 10.228], [7.666, 1.226, 0.806], [4.112, 6.532, 8.041], [8.785, 1.218, 8.546], [9.188, 9.818, 3.24], [4.179, 10.39, 7.464], [6.151, 4.059, 10.082], [1.078, 1.574, 8.281], [8.54, 6.733, 4.793], [6.769, 6.94, 2.074], [8.466, 6.287, 10.12]], "O": [[10.29, 6.314, 3.794], [0.505, 7.206, 6.518], [4.893, 1.366, 8.412], [8.226, 2.113, 6.678], [10.29, 7.336, 10.393], [4.205, 3.966, 3.503], [3.688, 6.078, 0.84], [6.733, 3.016, 0.947], [10.353, 0.552, 3.899], [3.998, 8.327, 6.836], [4.411, 4.82, 9.209], [9.249, 8.635, 5.256], [4.917, 1.248, 2.698], [7.5, 5.307, 3.509], [4.167, 9.743, 9.724], [5.259, 6.42, 3.384], [8.816, 6.38, 1.385], [5.498, 9.328, 4.207], [2.453, 1.005, 0.89], [0.107, 0.592, 6.682], [6.598, 5.595, 0.603], [1.828, 2.744, 4.075], [0.306, 8.689, 3.057], [10.53, 0.293, 9.189], [5.804, 8.405, 1.07], [8.956, 5.498, 6.209], [4.445, 3.102, 5.99], [7.947, 10.774, 4.6], [5.809, 0.344, 6.205], [6.136, 9.487, 7.899], [1.668, 2.607, 6.667], [2.616, 7.301, 9.198], [6.608, 4.217, 6.618], [3.616, 9.493, 1.656], [2.596, 0.418, 8.71], [2.354, 0.371, 3.328], [9.272, 1.937, 10.636], [8.667, 10.175, 7.4], [1.066, 5.271, 10.27], [10.349, 3.993, 1.559], [10.042, 2.878, 8.357], [1.609, 8.366, 0.702], [1.357, 6.145, 2.281], [1.172, 9.421, 5.317], [5.166, 7.451, 9.488], [2.301, 5.367, 7.59], [7.128, 2.663, 8.834], [6.781, 7.585, 5.675], [8.556, 4.3, 10.626], [7.962, 10.709, 9.934], [0.166, 8.653, 8.525], [1.889, 5.339, 4.591], [1.576, 2.84, 9.815], [10.127, 9.749, 1.151], [5.734, 0.333, 0.269], [3.085, 0.295, 6.038], [4.454, 5.795, 5.987], [7.978, 8.214, 9.865], [9.887, 3.514, 4.364], [4.325, 2.916, 0.022], [9.833, 5.4, 8.769], [8.468, 2.163, 2.492], [7.567, 10.447, 2.054], [3.017, 7.534, 3.954], [2.371, 3.902, 1.729], [8.067, 8.056, 3.108], [7.184, 5.388, 8.794], [6.76, 2.696, 4.557]], "Zr": [[8.662, 1.907, 4.55], [9.73, 9.394, 10.02], [10.544, 9.37, 6.705], [0.534, 4.282, 3.323], [6.266, 9.337, 9.855], [1.65, 10.116, 1.792], [1.448, 0.857, 5.114], [2.744, 4.141, 6.021], [3.63, 8.046, 0.071], [0.764, 6.638, 8.551], [5.825, 4.415, 4.738], [8.27, 4.108, 1.859], [3.321, 5.697, 2.797], [5.454, 10.216, 2.417]]}}, "run_times": ["melt and quench on the learned potential PET-MAD-S 1.6 (with VASP's single points, to correct its pressure), 5 runs (99 to 102 atoms): 4,245 to 8,058 s each on 4 vCPUs (AMD EPYC, Intel Xeon).", "r²SCAN+rVV10 relaxation in VASP, 6 runs (99 to 102 atoms): 340 to 834 s each on 16 vCPUs (AMD EPYC, Intel Xeon).", "r²SCAN response to a field in VASP, 4 runs (102 atoms): 1,096 to 2,165 s each on 16 vCPUs (AMD EPYC, Intel Xeon).", "r²SCAN+rVV10 force constants in VASP, 4 runs (102 atoms): 559 to 1,172 s each on 16 vCPUs (AMD EPYC, Intel Xeon).", "r²SCAN+rVV10 elastic constants in VASP, 6 runs (99 to 102 atoms): 813 to 1,940 s each on 16 vCPUs (AMD EPYC, Intel Xeon).", "HSE06 levels in VASP, 4 runs (102 atoms): 239 to 443 s each on 16 vCPUs (AMD EPYC).", "r²SCAN optical spectrum in VASP, 4 runs (102 atoms): 602 to 959 s each on 16 vCPUs (AMD EPYC, Intel Xeon).", "melt and quench on the learned potential PET-MAD-S 1.6 (102 atoms): 8,757 s on 4 vCPUs (AMD EPYC)."]}